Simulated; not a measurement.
{"formula": "C15H13F2NO4", "space_group": "P-1", "property": "relaxed structure and formation energy", "method": {"name": "r²SCAN+rVV10", "program": "dft", "known_error": "On molecular and organic crystals with hydrogen in our tests, none with a Hubbard U, it put 14 formation energies 0.1 eV per atom below their measured enthalpies, and made volumes 5% too small, on average. Its competing phases and elements may have used any of our builds. Put on one zero, their energies agreed within 0.13 meV per atom in nine of ten, but about one magnetic run in fifty ended in another state."}, "notes": ["The hull is built from a list of measured and predicted phases of these elements, in the same method. Most of those were relaxed by a learned potential and then loosely by DFT, which in a few left the potential's cell as it was.", "The formation energy leaves out zero-point energy, which matters with so much hydrogen.", "The cohesive energy is relative to free atoms, and not to free molecules.", "An organic compound can lie far above the hull and still keep, since its bonds change only over high barriers.", "The groups are judged by their atoms' distances, and leave out bonds to metals.", "A label such as C1 counts that element's sites, in the structure's order.", "The formation energy is relative to graphite, H₂ molecules, O₂ molecules, N₂ molecules and F₂ molecules.", "Our list of phases has no other structure of this formula, so none was compared.", "In a crystal of molecules, the gap in r²SCAN+rVV10 was typically 35 to 45% narrower than by G₀W₀ in our tests."], "values": {"formation_energy_eV_per_atom": -0.369, "energy_above_hull_meV_per_atom": 268, "cohesive_energy_eV_per_atom": 5.05, "band_gap_eV": 2.63, "gap_is_direct": false, "least_direct_gap_eV": 2.71, "density_g_per_cm3": 1.62, "volume_Å3_per_atom": 9.08, "magnetic_order": "none", "covalent_groups_of_non_metals_per_formula_unit": {"C15H13F2NO4": 1}, "dimensions_of_bonding": 0, "is_polar": false, "nearest_neighbours_Å": {"C–H": 1.08, "C–O": 1.21, "C–N": 1.3, "C–C": 1.36, "C–F": 1.37}, "neighbours": {"C1 and C8": "3 C at 1.36 to 1.49 Å", "C2": "2 O at 1.21 and 1.40 Å and 1 C at 1.43 Å", "C3": "1 N at 1.30 Å, 1 O at 1.35 Å and 1 C at 1.46 Å", "C4, C5, C6, C9 and C13": "1 H at 1.08 Å and 2 C at 1.39 to 1.40 Å (C–C–C 120°)", "C7": "3 H at 1.09 Å and 1 C at 1.50 Å", "C10": "2 F at 1.37 Å and 2 C at 1.51 and 1.54 Å", "C11": "2 H at 1.09 Å (108° apart) and 2 C at 1.49 and 1.51 Å (C–C–C 112°)", "C12": "2 O at 1.21 and 1.32 Å (128° apart) and 1 C at 1.54 Å", "C14": "2 H at 1.09 Å (109° apart), 1 O at 1.46 Å and 1 C at 1.50 Å (O–C–C 108°)", "C15": "1 H at 1.08 Å, 1 N at 1.36 Å and 1 C at 1.36 Å (N–C–C 125°)", "H1, H2, H3, H4, H5, H6, H7, H8, H9, H10, H11, H12 and H13": "1 C at 1.08 to 1.09 Å", "O1 and O4": "2 C at 1.32 to 1.46 Å (119 to 122° apart)", "O2 and O3": "1 C at 1.21 Å", "N": "2 C at 1.30 and 1.36 Å (117° apart)", "F1 and F2": "1 C at 1.37 Å"}, "lowest_mixture_of_other_formulas": [{"formula": "C", "share_of_atoms": 0.429}, {"formula": "H2O", "space_group": "R-3", "share_of_atoms": 0.343, "formation_energy_eV_per_atom": -1.067, "structure_is_from": "the Materials Project"}, {"formula": "NH4HF2", "space_group": "Pmna", "share_of_atoms": 0.229, "formation_energy_eV_per_atom": -1.183, "structure_is_from": "the Materials Project"}], "energy_above_that_mixture_meV_per_atom": 268}, "structure": {"cell": {"a": 5.59, "b": 6.916, "c": 16.84, "alpha": 80.51, "beta": 88.15, "gamma": 81.95}, "sites": [["C", "2i", 0.0034, 0.2487, 0.0208], ["C", "2i", 0.0546, 0.2607, 0.8017], ["C", "2i", 0.0747, 0.7089, 0.0627], ["C", "2i", 0.092, 0.7535, 0.8385], ["C", "2i", 0.1402, 0.1522, 0.1814], ["C", "2i", 0.1613, 0.7047, 0.9184], ["C", "2i", 0.1694, 0.007, 0.5906], ["C", "2i", 0.1886, 0.6607, 0.2212], ["C", "2i", 0.238, 0.158, 0.0409], ["C", "2i", 0.2315, 0.4376, 0.3534], ["C", "2i", 0.2574, 0.6404, 0.3074], ["C", "2i", 0.2593, 0.4189, 0.4453], ["C", "2i", 0.3053, 0.1089, 0.121], ["C", "2i", 0.3083, 0.1786, 0.5652], ["C", "2i", 0.3472, 0.6096, 0.1625], ["H", "2i", -0.0208, 0.0478, 0.5748], ["H", "2i", 0.1433, 0.749, 0.337], ["H", "2i", 0.1925, 0.1129, 0.2439], ["H", "2i", 0.184, 0.963, 0.6557], ["H", "2i", 0.2193, 0.7221, 0.7908], ["H", "2i", 0.2419, 0.88, 0.5624], ["H", "2i", 0.2375, 0.3089, 0.5916], ["H", "2i", 0.3412, 0.6315, 0.9352], ["H", "2i", 0.3662, 0.1282, -0.0065], ["H", "2i", 0.4453, 0.6638, 0.3118], ["H", "2i", 0.4853, 0.0349, 0.1371], ["H", "2i", 0.5003, 0.1393, 0.5787], ["H", "2i", 0.5328, 0.5508, 0.1781], ["O", "2i", 0.0988, 0.2377, 0.8844], ["O", "2i", 0.2239, 0.2106, 0.7595], ["O", "2i", 0.2424, 0.5617, 0.4789], ["O", "2i", 0.2936, 0.2306, 0.4777], ["N", "2i", 0.2932, 0.6317, 0.0833], ["F", "2i", 0.008, 0.3881, 0.3406], ["F", "2i", 0.3959, 0.2984, 0.3249]], "relaxed_in": "r²SCAN+rVV10", "before_relaxation": {"source": "a measured one from the Crystallography Open Database", "space_group": "P-1", "cell": {"a": 5.751, "b": 7.13, "c": 17.125, "alpha": 78.7, "beta": 87.63, "gamma": 81.59}, "sites": [["C", "2i", 0.0015, 0.2482, 0.0202], ["C", "2i", 0.0505, 0.268, 0.8033], ["C", "2i", 0.0781, 0.7086, 0.0625], ["C", "2i", 0.0868, 0.7547, 0.8413], ["C", "2i", 0.1391, 0.1552, 0.1784], ["C", "2i", 0.1563, 0.7071, 0.9199], ["C", "2i", 0.1759, 0.0142, 0.5917], ["C", "2i", 0.1888, 0.6566, 0.2193], ["C", "2i", 0.2299, 0.1595, 0.0401], ["C", "2i", 0.2302, 0.4361, 0.3522], ["C", "2i", 0.2536, 0.6331, 0.305], ["C", "2i", 0.2605, 0.4138, 0.4427], ["C", "2i", 0.2963, 0.1141, 0.1189], ["C", "2i", 0.3105, 0.1802, 0.5638], ["C", "2i", 0.3433, 0.6139, 0.1621], ["H", "2i", 0.014, 0.0528, 0.5772], ["H", "2i", 0.1533, 0.729, 0.3288], ["H", "2i", 0.1845, 0.1226, 0.2314], ["H", "2i", 0.1866, 0.976, 0.6485], ["H", "2i", 0.1925, 0.726, 0.8013], ["H", "2i", 0.2408, 0.9075, 0.5673], ["H", "2i", 0.2452, 0.2897, 0.5875], ["H", "2i", 0.3077, 0.6455, 0.9327], ["H", "2i", 0.3369, 0.1312, 0.0004], ["H", "2i", 0.4147, 0.6568, 0.3077], ["H", "2i", 0.4486, 0.0552, 0.132], ["H", "2i", 0.4741, 0.1437, 0.5788], ["H", "2i", 0.497, 0.5647, 0.1773], ["O", "2i", 0.094, 0.2443, 0.8847], ["O", "2i", 0.2151, 0.2223, 0.7616], ["O", "2i", 0.246, 0.5519, 0.474], ["O", "2i", 0.2911, 0.2305, 0.4768], ["N", "2i", 0.2911, 0.6377, 0.0822], ["F", "2i", 0.0138, 0.3885, 0.3408], ["F", "2i", 0.3884, 0.3005, 0.3247]]}}, "measured": ["Measured at 173 K: a = 5.751 Å, b = 7.130 Å, c = 17.125 Å, α = 78.70°, β = 87.63° and γ = 81.59° (Wang et al., The Journal of organic chemistry, 2018; COD 4035691). The relaxed volume is 6.7% smaller. In the measured cell, the relaxed fractional coordinates put every atom but H within 0.12 Å of its measured place, and every H within 0.25 Å. A measured place of H is often rough, above all where it was found with X-rays, which hardly see H and put it too near the atom that it is bonded to."], "notes_on_the_results": {"notes": ["DFT reaches this structure both by itself and after a learned potential has taken the relaxation's first steps. No distortion of lower symmetry was looked for, except any that an order of spins or orbitals brings, so the crystal may be unstable against one.", "Its volume ends 7% smaller than in the measured structure from which it began. The calculation leaves out thermal and zero-point expansion.", "The strongest bonds, judged by their lengths, form separate C₁₅H₁₃O₄NF₂ groups, and the shortest contact between those is H–H at 2.14 Å. Between atoms other than H it is O–O at 2.96 Å.", "No moments survive from a start with parallel spins.", "The band gap is indirect, from the zone-boundary point k = (0.5, 0, 0.5) to the zone-boundary point k = (0.5, 0.5, 0.5). The least direct gap lies at a point near k = (0.51, 0.08, 0.53). Here k is in the reciprocal axes of the conventional cell."]}, "run_times": {"relaxation_and_ground_state": ["The learned potential PET-MAD, first guess at the structure, which DFT may not use (70 atoms): 31 s on 4 vCPUs (Intel Xeon).", "r²SCAN+rVV10 single point, 2 runs (70 atoms, 16 k-points, spin-polarised): 18 to 32 s each on 16 vCPUs (Intel Xeon).", "r²SCAN+rVV10 relaxation, 5 runs (70 atoms): from 16 s (16 k-points, 2 steps) to 68 s (12 k-points, 12 steps) on 16 vCPUs, summing to 3.3 min.", "r²SCAN+rVV10 single point with band energies, 3 runs (70 atoms, 16 k-points): from 16 s (bands at 30 k-points) to 39 s (bands at 15 k-points) on 16 vCPUs (Intel Xeon), summing to 90 s.", "Together these used 92 vCPU-minutes."]}}